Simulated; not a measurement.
{"formula": "Au4InSn12", "space_group": "Im-3", "property": "optical response and colour of a metal", "method": {"name": "r²SCAN", "program": "dft", "known_error": "In our tests on 21 metals, its reflectance near 633 nm missed the measured one by 4 percentage points in the median, but by 19 to 28 in copper, TiN and AuAl₂, and in an earlier test by 38 in VN."}, "notes": ["The spectrum is that of independent particles, without local fields or spin–orbit coupling. The free electrons' damping isn't calculated, but taken as 0.1 eV. The transitions between bands are smeared by 0.1 eV, and their lifetimes, which would smooth peaks and dips, are left out.", "A reflectance is a flat surface's at normal incidence, and the colour is that of its mirror reflection in daylight. They and ε are means over polarisations. The film is free-standing and has that mean ε, and the sunlight is AM1.5G. The sphere is far smaller than the wavelength, and a value for a range is a mean over photon energy.", "r²SCAN puts the filled d bands of Au too high, so any transitions from them begin too low, in a true metal by some tenths of an eV.", "The lowest plasmon is taken as the first energy at which ε₁ rises through zero with an ε₂ under 2, or under 5 if that zero is sharp. The strongest peak of energy loss can lie far higher. Over 8 eV ε₁ often grazes zero, so the plasmon can be many eV wide, and another zero could have counted. Its energy hasn't been tested against measurement.", "The remaining notes are on the crystal's structure and ground state.", "r²SCAN puts grey tin, the reference for Sn, about 0.1 eV per atom too far below white tin, the metal (against the real difference in Mehl et al., arXiv:2010.07168). So a metal's formation energy can be about 0.1 eV too high for each Sn atom, as our fit to measured intermetallics also finds, with a wide scatter. That changes its energy above the hull only where elemental Sn is a competing phase."], "structure": {"cell": {"a": 9.649}, "sites": [["Au", "8c", 0.25, 0.25, 0.25], ["In", "2a", 0, 0, 0], ["Sn", "24g", 0, 0.1532, 0.3468]], "relaxed_in": "r²SCAN", "starting_structure": "a calculated one from the Alexandria database"}, "values": {"unscreened_plasma_energy_of_free_electrons_eV": 3.55, "lowest_plasmon_eV": 12.36, "interband_onset_eV": null, "reflectance_percent": {"450 nm": 74, "550 nm": 71, "633 nm": 70, "650 nm": 70}, "permittivity_at_633_nm": {"ε1": -15, "ε2": 34}, "interband_ε2": {"0.5 eV": 109, "0.75 eV": 75, "1 eV": 64, "1.25 eV": 59, "1.5 eV": 44, "2 eV": 33, "3 eV": 13, "5 eV": 4.1}, "plasmonic_quality_−ε1/ε2_at_633_nm": 0.43, "colour_CIELAB": {"L*": 87, "a*": 0, "b*": -2, "C*": 2}, "sunlight_absorbed_by_an_opaque_piece_percent": 29, "daylight_through_a_10_nm_film_percent": 13, "absorption_of_a_small_sphere_in_water_um2_per_um3": {"400 to 700 nm": 9.4, "700 to 1350 nm": 2.8}, "mean_interband_ε2_from_800_to_2500_nm": 67}, "ground_state": {"method": "r²SCAN", "program": "dft", "energy_above_hull_meV_per_atom": 53, "magnetic_order": "none"}, "notes_on_the_results": {"notes": ["With the transitions between bands, the lowest plasmon lies at 12.36 eV, where the mean ε₁ rises through zero and ε₂, with the free electrons' part, is 0.63.", "The mean ε₂ of the transitions between bands is already over 1 at 0.3 eV, the lowest energy that is looked at, so no onset is given. A clear window, in which it stays under 1 just above the plasmon, is looked for only where the plasmon lies under 5 eV.", "The absorption of a small sphere of it in water has no strong, clear peak between 0.5 and 5 eV, but rises to 119 μm² per μm³ by 5 eV. The sphere's plasmon needs ε₁ near −3.5 and a small ε₂."]}, "run_times": {"this_property": ["r²SCAN single point with independent-particle optics (17 atoms, 6×6×6 k-mesh, 255 bands, k·p interpolation between the k-points): 5.0 min on 4 vCPUs (Intel Xeon)."]}}